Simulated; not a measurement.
{"formula": "Bi2MgTiO6", "space_group": "P1", "property": "infrared spectrum", "method": {"name": "r²SCAN, from the harmonic vibrations at Γ and the Born charges", "program": "dft", "known_error": "In our tests of r²SCAN on 200 measured infrared and Raman lines of 41 crystals, half of the frequencies were within 1.6% and nine in ten within 7%, soft ones worst, but no intensity was compared with a measurement."}, "notes": ["By symmetry, the optical modes are 27A, seen in both Raman and infrared spectra.", "Only a few kinds of bond are examined in naming a mode's motion, so it may also stretch others.", "The lines are at their harmonic, transverse frequencies. Stability away from Γ wasn't calculated. Intensities are areas, averaged over directions and for a mole of the formula as it's written. A relative one has the largest as 100. Only the main shares of the kinetic energy are given.", "r²SCAN can greatly overstate the polar distortion of a salt of Pb or Bi, and the frequencies and the static permittivity may then be well off.", "The values leave out spin–orbit coupling.", "The remaining notes are on the crystal's structure and ground state.", "With spin–orbit coupling a gap in r²SCAN is usually too narrow, so it needn't be nearer the real one than the gap without."], "values": {"infrared_active_lines": 27, "strongest_line_cm-1": 658, "its_intensity_km_per_mol": 1300, "total_intensity_km_per_mol": 9790, "highest_polar_longitudinal_frequency_cm-1": 800, "lines": [{"frequency_cm-1": 56, "symmetry": "A", "relative_intensity": 3, "raman_active": true, "kinetic_energy": "Bi 85%"}, {"frequency_cm-1": 67, "symmetry": "A", "relative_intensity": 37, "raman_active": true, "kinetic_energy": "Bi 46%, O 42%"}, {"frequency_cm-1": 76, "symmetry": "A", "relative_intensity": 12, "raman_active": true, "kinetic_energy": "O 51%, Bi 41%"}, {"frequency_cm-1": 93, "symmetry": "A", "relative_intensity": 4, "raman_active": true, "kinetic_energy": "O 54%, Bi 38%"}, {"frequency_cm-1": 126, "symmetry": "A", "relative_intensity": 42, "raman_active": true, "kinetic_energy": "Bi 42%, O 37%, Ti 16%"}, {"frequency_cm-1": 146, "symmetry": "A", "relative_intensity": 26, "raman_active": true, "kinetic_energy": "Bi 63%, O 23%"}, {"frequency_cm-1": 188, "symmetry": "A", "relative_intensity": 3, "raman_active": true, "kinetic_energy": "O 51%, Ti 24%, Bi 18%"}, {"frequency_cm-1": 216, "symmetry": "A", "relative_intensity": 0, "raman_active": true, "kinetic_energy": "O 88%"}, {"frequency_cm-1": 225, "symmetry": "A", "relative_intensity": 10, "raman_active": true, "kinetic_energy": "O 48%, Bi 21%, Mg 20%"}, {"frequency_cm-1": 248, "symmetry": "A", "relative_intensity": 0, "raman_active": true, "kinetic_energy": "O 81%"}, {"frequency_cm-1": 296, "symmetry": "A", "relative_intensity": 26, "raman_active": true, "kinetic_energy": "O 65%, Ti 20%"}, {"frequency_cm-1": 311, "symmetry": "A", "relative_intensity": 38, "raman_active": true, "kinetic_energy": "O 85%"}, {"frequency_cm-1": 316, "symmetry": "A", "relative_intensity": 56, "raman_active": true, "kinetic_energy": "O 76%"}, {"frequency_cm-1": 332, "symmetry": "A", "relative_intensity": 25, "raman_active": true, "kinetic_energy": "O 75%, Mg 19%"}, {"frequency_cm-1": 342, "symmetry": "A", "relative_intensity": 56, "raman_active": true, "kinetic_energy": "O 80%"}, {"frequency_cm-1": 364, "symmetry": "A", "relative_intensity": 19, "raman_active": true, "kinetic_energy": "Mg 42%, O 42%"}, {"frequency_cm-1": 383, "symmetry": "A", "relative_intensity": 16, "raman_active": true, "kinetic_energy": "O 60%, Mg 37%"}, {"frequency_cm-1": 403, "symmetry": "A", "relative_intensity": 15, "raman_active": true, "kinetic_energy": "Mg 40%, Ti 33%, O 26%"}, {"frequency_cm-1": 427, "symmetry": "A", "relative_intensity": 45, "raman_active": true, "kinetic_energy": "O 69%"}, {"frequency_cm-1": 446, "symmetry": "A", "relative_intensity": 37, "raman_active": true, "kinetic_energy": "O 88%"}, {"frequency_cm-1": 491, "symmetry": "A", "relative_intensity": 53, "raman_active": true, "kinetic_energy": "O 77%"}, {"frequency_cm-1": 532, "symmetry": "A", "relative_intensity": 16, "raman_active": true, "kinetic_energy": "O 98%"}, {"frequency_cm-1": 550, "symmetry": "A", "relative_intensity": 41, "raman_active": true, "kinetic_energy": "O 78%"}, {"frequency_cm-1": 596, "symmetry": "A", "relative_intensity": 32, "raman_active": true, "kinetic_energy": "O 89%", "motion": "stretches Ti–O"}, {"frequency_cm-1": 614, "symmetry": "A", "relative_intensity": 19, "raman_active": true, "kinetic_energy": "O 91%"}, {"frequency_cm-1": 658, "symmetry": "A", "relative_intensity": 100, "raman_active": true, "kinetic_energy": "O 70%, Ti 29%", "motion": "stretches Ti–O"}, {"frequency_cm-1": 766, "symmetry": "A", "relative_intensity": 19, "raman_active": true, "kinetic_energy": "O 93%", "motion": "stretches Ti–O"}]}, "structure": {"cell": {"a": 5.42, "b": 5.426, "c": 5.935, "alpha": 62.75, "beta": 64.53, "gamma": 88.65}, "sites": [["Bi", "1a", 0, 0, 0], ["Bi", "1a", 0.4697, 0.5579, -0.0047], ["Mg", "1a", 0.3232, 0.8434, 0.4232], ["Ti", "1a", 0.8179, 0.3208, 0.409], ["O", "1a", 0.1292, 0.644, 0.3057], ["O", "1a", 0.144, 0.1694, 0.2811], ["O", "1a", 0.1557, 0.6868, 0.8373], ["O", "1a", 0.6428, 0.646, 0.3012], ["O", "1a", 0.6451, 0.1497, 0.2929], ["O", "1a", 0.6525, 0.1139, 0.7907]], "relaxed_in": "r²SCAN", "starting_structure": "a calculated one from the Alexandria database"}, "ground_state": {"method": "r²SCAN", "program": "dft", "energy_above_hull_meV_per_atom": 25, "magnetic_order": "none"}, "notes_on_the_results": {"notes": ["The Born charges, as means over directions and each element's atoms, are 4.19 for Bi, 2.35 for Mg, 4.19 for Ti and −2.49 for O. A line's dipole needn't follow from the mean Born charges, since their principal values run from 2.70 to 5.71 for Bi and from −4.32 to −1.37 for O.", "The remaining notes are on the crystal's structure and ground state.", "Another structure of this formula, one from the Materials Project in space group R3, lies 11 meV per atom below the crystal.", "Without spin–orbit coupling, a wide gap in r²SCAN of an oxide of Bi is typically within about 10% of the measured edge of absorption."]}, "run_times": {"this_property": ["r²SCAN DFPT Γ-point phonons, permittivity and Born charges with their ground state (10 atoms, 72 k-points, further k-points of its own for the field's response): 56 s on 16 vCPUs (Intel Xeon).", "r²SCAN DFPT Γ-point phonons with their ground state (10 atoms, 294 k-points): 2.2 min on 16 vCPUs (Intel Xeon).", "Together these used 51 vCPU-minutes."]}}